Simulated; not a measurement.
{"formula": "Ca2Cu7Ga", "space_group": "P-4m2", "property": "relaxed structure and formation energy", "method": {"name": "r²SCAN", "program": "dft", "known_error": "On alloys and other crystals with few anions or none in our tests, it missed measured formation enthalpies by 0.05 eV per atom and volumes by 1.5% on average. Its competing phases and elements may have used any of our builds. Put on one zero, their energies agreed within 0.13 meV per atom in nine of ten, but about one magnetic run in fifty ended in another state."}, "notes": ["A learned potential took the relaxation's first steps, and DFT finished it. No distortion of lower symmetry was looked for, except any that an order of spins or orbitals brings, so the crystal may be unstable against one.", "The hull is built from a list of measured and predicted phases of these elements, in the same method. Most of those were relaxed by a learned potential and then loosely by DFT, which in a few left the potential's cell as it was.", "In our tests the cohesive energies of 22 transition metals missed by 0.4 eV per atom on average, and a compound carries its elements' errors in proportion.", "The states at the Fermi level are averaged over about 0.1 eV.", "A label such as Cu1 counts that element's sites, in the structure's order.", "The formation energy is relative to fcc Ca, fcc Cu and α-Ga.", "Our list of phases has no other structure of this formula, so none was compared."], "structure": {"cell": {"a": 3.976, "c": 10.36}, "sites": [["Ca", "2g", 0, 0.5, 0.244], ["Cu", "1a", 0, 0, 0], ["Cu", "1b", 0.5, 0.5, 0], ["Cu", "1c", 0.5, 0.5, 0.5], ["Cu", "2g", 0, 0.5, 0.6378], ["Cu", "2g", 0, 0.5, 0.868], ["Ga", "1d", 0, 0, 0.5]], "relaxed_in": "r²SCAN", "before_relaxation": {"source": "a calculated one from the Alexandria database", "space_group": "P-4m2", "cell": {"a": 3.97, "c": 10.71}, "sites": [["Ca", "2g", 0, 0.5, 0.2443], ["Cu", "1a", 0, 0, 0], ["Cu", "1b", 0.5, 0.5, 0], ["Cu", "1c", 0.5, 0.5, 0.5], ["Cu", "2g", 0, 0.5, 0.6396], ["Cu", "2g", 0, 0.5, 0.8653], ["Ga", "1d", 0, 0, 0.5]]}}, "values": {"formation_energy_eV_per_atom": -0.08, "energy_above_hull_meV_per_atom": 112, "cohesive_energy_eV_per_atom": 3.51, "band_gap_eV": 0.0, "states_at_fermi_level_per_eV_per_atom": 0.43, "unenhanced_sommerfeld_coefficient_mJ_per_K2_per_mol_of_atoms": 1.02, "density_g_per_cm3": 6.03, "volume_Å3_per_atom": 16.38, "magnetic_order": "none", "dimensions_of_bonding": 3, "is_polar": false, "nearest_neighbours_Å": {"Cu–Cu": 2.38, "Cu–Ga": 2.45, "Ca–Cu": 3.04}, "neighbours": {"Ca": "14 Cu at 3.04 to 3.31 Å and 2 Ga at 3.31 Å", "Cu1 and Cu2": "8 Cu (4 at 2.41 and 4 at 2.81 Å) and 4 Ca at 3.22 Å [distorted cuboctahedron]", "Cu3": "4 Cu at 2.45 Å, 4 Ga at 2.81 Å and 4 Ca at 3.31 Å [distorted cuboctahedron]", "Cu4": "3 Cu (1 at 2.38 and 2 at 2.45 Å), 2 Ga at 2.45 Å and 4 Ca at 3.07 Å", "Cu5": "5 Cu (1 at 2.38 and 4 at 2.41 Å) and 4 Ca at 3.04 Å", "Ga": "8 Cu (4 at 2.45 and 4 at 2.81 Å) and 4 Ca at 3.31 Å [distorted cuboctahedron]"}, "shortest_distances_of_other_pairs_Å": {"Ca–Ca": 3.98, "Ga–Ga": 3.98}, "lowest_mixture_of_other_formulas": [{"formula": "CaCu5", "space_group": "P6/mmm", "share_of_atoms": 0.8, "formation_energy_eV_per_atom": -0.115, "structure_is_from": "the Materials Project"}, {"formula": "Ca2CuGa3", "space_group": "Cm", "share_of_atoms": 0.2, "formation_energy_eV_per_atom": -0.496, "structure_is_from": "Alexandria"}], "energy_above_that_mixture_meV_per_atom": 112}, "notes_on_the_results": {"notes": ["No lower state came from starting with parallel spins."]}, "run_times": {"relaxation_and_ground_state": ["The learned potential PET-MAD, first guess at the structure, which DFT may not use (10 atoms): 12 s on 4 vCPUs (AMD EPYC).", "r²SCAN single point, 5 runs (10 atoms): from 25 s (196 k-points, light settings) to 66 s (576 k-points) on 4 vCPUs (Intel Xeon), summing to 3.5 min.", "r²SCAN relaxation, 2 runs (10 atoms, 5 steps): 11 s (256 k-points) and 37 s (576 k-points) on 16 vCPUs (AMD EPYC).", "r²SCAN single point with band energies (10 atoms, 294 k-points, bands at 149 k-points): 30 s on 16 vCPUs (Intel Xeon).", "Together these used 36 vCPU-minutes."]}}